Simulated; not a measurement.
{"material": "amorphous Ti₇₄Nb₂₁Ge₅ oxide", "family": "optical oxide films and glasses", "design": {"base": "Ti", "second": "Nb", "second_percent": 21, "third": "Ge", "third_percent": 5, "fourth": null, "fourth_percent": 0}, "nominal_atomic_percent": {"Ge": 1.61, "Nb": 6.76, "O": 67.79, "Ti": 23.83}, "method": "One cell of this glass, which learned potentials quenched from the melt and DFT then relaxed. One cell's values scatter about the glass's. Springs kept the hot anions from pairing. So fast a quench leaves more disorder than a real glass has, and the composition may really crystallise or unmix. VASP then calculated the cells in r²SCAN+rVV10 at one k-point, without spin. A cell counts as relaxed if no force is over 0.15 eV/Å. A learned potential proposes how the ions follow a strain or a field, and directions in which it slides are pinned. That can leave one cell's modulus a fifth too high. The moduli are Voigt's averages, an upper bound. Neighbours are counted within 1.32 times the cation's usual distance to its three nearest anions, and their means are over the cations. The mean bond length averages each kind of bond's median. The formation energy is from the elements' crystals and molecules, whose runs had their own cutoff and k-meshes, with no correction. The electrons' responses are plain r²SCAN's. The spectrum is of independent electrons on a finer mesh, with the empty bands raised by HSE06's shift. Tauc's line is fitted where α is 30,000 to 200,000 per cm, and no gap is given where it ends well below the cells' lowest transitions. The index is at 633 nm, from ε∞ in a finite field, with that spectrum's dispersion.", "check_against_measurements": {"summary": "Against measurements on dense films and bulk glasses of oxides and oxynitrides, this method's mean error, and its root-mean-square error in a change, were: density 1% low and 5% (45 cases); Young's modulus 18% low and 21% (29 cases); index 1% high and 3% (34 cases); dielectric constant κ 3% low and 37% (76 cases); Tauc gap 13% low and 23% (31 cases, and 1 with no value). Over amorphous materials of all sorts, they were 1% high and 2% for 50 bond lengths, and 1% high and 13% for 53 coordination numbers. No formation energy or thermal conductivity was compared.", "properties": {"density": {"bar": "met", "least_change_taken_as_resolved": "12%"}, "Young's modulus": {"bar": "missed, with an error in a change of 21% (23% among films), against a bar of 11% and 64% for predicting no change", "least_change_taken_as_resolved": "26%"}, "refractive index": {"bar": "missed, with an error in a change of 4.1% among films, against a bar of 3.5% and 19% for predicting no change", "least_change_taken_as_resolved": "7%"}, "dielectric constant κ": {"bar": "missed, with an error in a change of 37% (45% among films), against a bar of 15% and 90% for predicting no change", "least_change_taken_as_resolved": "57%"}, "Tauc gap": {"bar": "missed, with an error in a change of 23%, against a bar of 9% and 39% for predicting no change", "least_change_taken_as_resolved": "26%"}, "mean bond length": {"bar": "missed, with an error in a change of 2.7% among films, against a bar of 2% and 22% for predicting no change", "least_change_taken_as_resolved": "4%"}, "mean coordination number": {"bar": "missed, with an error in a change of 13% (15% among films), against a bar of 10% and 69% for predicting no change", "least_change_taken_as_resolved": "17%"}}}, "atoms_in_the_cell": {"Ge": 2, "Nb": 6, "O": 67, "Ti": 24}, "density_g_per_cm3": 4.024, "youngs_modulus_gpa": 118.489, "mean_coordination": 5.469, "mean_bond_length_angstrom": 1.915, "formation_energy_ev_per_atom": -3.098, "bulk_modulus_gpa": 92.743, "shear_modulus_gpa": 46.031, "failures": [], "structure_from_the_learned_potential": {"cubic_cell_side_angstrom": 10.6, "positions_angstrom": {"Ge": [[7.388, 6.535, 2.6], [0.466, 5.145, 4.407]], "Nb": [[9.567, 0.161, 2.751], [6.866, 9.216, 0.676], [10.38, 1.786, 5.615], [3.291, 7.719, 0.282], [9.346, 10.378, 8.807], [10.33, 5.697, 0.951]], "O": [[8.478, 3.656, 7.862], [1.839, 5.445, 5.564], [0.75, 5.326, 8.16], [5.171, 7.827, 0.53], [6.883, 5.057, 6.073], [1.093, 6.826, 3.915], [7.181, 7.734, 9.901], [0.437, 1.484, 3.704], [7.263, 2.074, 10.008], [2.444, 3.439, 8.793], [5.566, 3.962, 7.802], [0.57, 10.079, 1.463], [2.648, 2.943, 3.125], [0.662, 2.496, 7.391], [1.917, 7.195, 9.454], [1.57, 2.058, 0.63], [3.835, 0.478, 7.06], [7.596, 8.129, 1.951], [7.91, 0.005, 2.081], [7.574, 3.254, 1.824], [2.048, 9.007, 4.321], [5.305, 6.658, 8.565], [10.527, 9.022, 8.88], [8.779, 8.296, 5.517], [3.016, 0.217, 2.082], [4.507, 1.535, 9.572], [9.436, 0.514, 7.008], [7.91, 9.377, 7.79], [8.148, 10.113, 10.239], [8.989, 6.513, 7.547], [9.954, 1.431, 9.612], [3.123, 9.536, 10.278], [9.511, 4.029, 10.437], [5.06, 9.058, 3.516], [9.454, 5.605, 4.938], [6.362, 7.479, 6.551], [5.038, 4.298, 3.462], [5.904, 2.453, 5.226], [3.813, 5.845, 10.463], [3.33, 3.162, 5.862], [5.166, 1.975, 2.593], [0.637, 3.505, 5.257], [6.417, 10.049, 5.598], [6.888, 6.886, 4.213], [8.862, 5.741, 2.188], [5.35, 9.538, 8.788], [0.398, 4.429, 2.735], [9.84, 1.834, 1.665], [8.704, 2.703, 5.535], [6.211, 5.674, 1.63], [9.82, 6.484, 9.923], [4.038, 0.769, 4.558], [3.748, 8.727, 6.015], [0.451, 7.281, 1.412], [5.304, 3.87, 0.115], [9.955, 8.957, 3.247], [9.066, 0.391, 4.615], [5.475, 10.374, 1.071], [1.364, 4.855, 0.292], [3.333, 5.366, 7.539], [2.761, 7.951, 1.954], [4.27, 6.51, 5.273], [7.213, 5.18, 9.619], [1.256, 0.441, 5.948], [1.941, 0.622, 9.154], [6.493, 1.634, 7.503], [1.256, 7.718, 6.781]], "Ti": [[8.647, 2.566, 0.48], [2.305, 5.229, 9.381], [5.483, 0.951, 6.17], [4.217, 2.895, 4.154], [1.092, 2.178, 9.171], [3.884, 0.075, 8.86], [2.386, 7.333, 5.421], [1.951, 0.228, 0.629], [8.192, 6.512, 5.81], [2.782, 10.329, 5.481], [5.845, 3.622, 1.9], [6.469, 8.237, 8.303], [2.042, 3.935, 6.774], [5.084, 5.642, 7.031], [5.808, 2.785, 9.251], [4.681, 0.125, 2.693], [1.074, 2.694, 2.405], [5.316, 8.038, 5.005], [0.366, 7.16, 8.287], [5.766, 6.008, 10.387], [8.815, 5.086, 8.866], [8.257, 9.885, 5.956], [7.253, 3.285, 6.512], [0.988, 8.351, 2.851]]}}, "structure_relaxed_by_dft": {"cubic_cell_side_angstrom": 10.645, "positions_angstrom": {"Ge": [[7.414, 6.488, 2.623], [0.469, 5.208, 4.438]], "Nb": [[9.634, 0.183, 2.797], [7.05, 9.265, 0.727], [10.411, 1.824, 5.652], [3.372, 7.745, 0.236], [9.372, 10.438, 8.85], [10.353, 5.675, 0.979]], "O": [[8.412, 3.69, 7.988], [1.864, 5.486, 5.594], [0.747, 5.341, 8.175], [5.246, 7.718, 0.49], [6.9, 5.117, 6.155], [1.132, 6.879, 3.954], [7.339, 8.082, 9.873], [0.338, 1.61, 3.697], [7.251, 2.052, 10.033], [2.449, 3.443, 8.804], [5.583, 4.016, 7.92], [0.609, 10.123, 1.495], [2.639, 2.87, 3.125], [0.699, 2.489, 7.388], [1.925, 7.215, 9.495], [1.602, 2.034, 0.612], [3.799, 0.533, 7.04], [7.712, 8.062, 1.941], [7.947, 10.586, 2.205], [7.608, 3.167, 1.817], [2.125, 9.028, 4.299], [5.387, 6.688, 8.653], [10.514, 9.034, 8.886], [8.8, 8.379, 5.605], [3.082, 0.179, 2.067], [4.474, 1.474, 9.634], [9.524, 0.533, 7.041], [7.871, 9.596, 7.86], [8.34, 10.314, 10.425], [9.02, 6.542, 7.585], [9.997, 1.513, 9.575], [3.138, 9.566, 10.292], [9.481, 4.04, 10.507], [5.1, 9.077, 3.543], [9.496, 5.704, 4.948], [6.407, 7.562, 6.58], [5.048, 4.249, 3.444], [5.897, 2.493, 5.275], [3.747, 5.813, 10.486], [3.321, 3.185, 5.843], [5.205, 1.924, 2.579], [0.59, 3.583, 5.317], [6.454, 10.157, 5.611], [6.923, 6.895, 4.235], [8.866, 5.645, 2.201], [5.221, 9.547, 8.673], [0.447, 4.483, 2.757], [9.896, 1.789, 1.598], [8.72, 2.74, 5.64], [6.218, 5.621, 1.664], [9.908, 6.485, 9.976], [4.085, 0.767, 4.551], [3.779, 8.779, 6.03], [0.394, 7.269, 1.489], [5.358, 3.857, 0.098], [10.068, 9.046, 3.325], [9.105, 0.438, 4.655], [5.542, 10.308, 1.056], [1.311, 4.783, 0.277], [3.351, 5.395, 7.589], [2.773, 7.98, 1.886], [4.29, 6.545, 5.32], [7.295, 5.409, 9.745], [1.263, 0.471, 5.835], [1.891, 0.587, 9.164], [6.456, 1.669, 7.552], [1.294, 7.747, 6.825]], "Ti": [[8.693, 2.515, 0.427], [2.256, 5.206, 9.417], [5.477, 0.972, 6.177], [4.216, 2.866, 4.166], [1.091, 2.178, 9.19], [3.803, 0.069, 8.831], [2.426, 7.367, 5.447], [1.988, 0.212, 0.637], [8.226, 6.58, 5.853], [2.805, 10.377, 5.447], [5.891, 3.55, 1.902], [6.456, 8.327, 8.331], [2.037, 3.968, 6.779], [5.099, 5.679, 7.125], [5.797, 2.68, 9.239], [4.753, 0.074, 2.671], [1.069, 2.737, 2.366], [5.346, 8.062, 5.041], [0.416, 7.216, 8.339], [5.688, 5.832, 10.481], [8.844, 5.159, 8.922], [8.291, 9.991, 5.998], [7.264, 3.342, 6.58], [1.02, 8.384, 2.848]]}}, "run_times": ["melt and quench on the learned potential PET-MAD-S 1.6 (with VASP's single points, to correct its pressure), 6 runs (99 to 103 atoms): 8,318 to 8,759 s each on 4 vCPUs (AMD EPYC).", "r²SCAN+rVV10 relaxation in VASP, 6 runs (99 to 103 atoms): 784 to 20,017 s each on 16 vCPUs (AMD EPYC, Intel Xeon).", "r²SCAN response to a field in VASP, 4 runs (99 to 103 atoms): 2,092 to 3,608 s each on 16 vCPUs (AMD EPYC, Intel Xeon).", "r²SCAN+rVV10 force constants in VASP, 4 runs (99 to 103 atoms): 1,307 to 2,406 s each on 16 vCPUs (AMD EPYC, Intel Xeon).", "r²SCAN+rVV10 elastic constants in VASP, 5 runs (99 to 103 atoms): 1,343 to 5,950 s each on 16 vCPUs (AMD EPYC, Intel Xeon).", "HSE06 levels in VASP, 4 runs (99 to 103 atoms): 274 to 355 s each on 16 vCPUs (AMD EPYC, Intel Xeon).", "r²SCAN optical spectrum in VASP, 4 runs (99 to 103 atoms): 735 to 1,217 s each on 16 vCPUs (AMD EPYC, Intel Xeon).", "r²SCAN+rVV10 elastic constants in VASP, with no result: 7,487 s on 16 vCPUs (AMD EPYC)."]}